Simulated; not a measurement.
{"formula": "Ga0.208Al1.792O3", "space_group": "C2/m", "property": "random alloy", "of": {"alloy": "(Ga1-xAlx)2O3", "x": 0.896}, "method": {"name": "r²SCAN on a special quasirandom cell of 120 atoms, at 0 K and without the entropy of mixing; the gap is HSE06's without spin–orbit coupling, self-consistent on one k-point, plus what a dense mesh adds in the end members, and with degenerate band edges averaged", "program": "The DFT code, and icet 4.0 for the arrangement", "known_error": "In our tests on 19 crystals other than halides to which it gave over 6 eV, HSE06 missed the measured gap, mostly an edge of absorption, by 0.65 eV on average, and was usually too narrow; in 15 alloys, mostly of tetrahedral semiconductors, its bowing was 0.2 eV off on average."}, "notes": ["In our tests two codes' mixing energies differed by up to 1.3 meV per atom, which here would be 0.03 eV in the interaction parameter.", "The distances are means over each shared site's 4 or 6 nearest atoms.", "Ga is spread evenly over 2 kinds of site, though real atoms may prefer one.", "The formation energy is relative to fcc Al, α-Ga and O₂ molecules.", "Our list of phases has no other structure of this formula, so none was compared.", "Coordinates of k are in the reciprocal axes of the conventional cell."], "structure": {"cell": {"a": 11.858, "b": 2.924, "c": 5.639, "beta": 104.01}, "sites": [[{"Ga": 0.104, "Al": 0.896}, "4i", 0.0903, 0, 0.2954], [{"Ga": 0.104, "Al": 0.896}, "4i", 0.342, 0, 0.1834], ["O", "4i", 0.1608, 0, 0.6084], ["O", "4i", 0.1734, 0, 0.0669], ["O", "4i", 0.4951, 0, 0.7571]], "relaxed_in": "r²SCAN", "starting_structure": "one between the relaxed Ga2O3 and Al2O3, both begun in the structure of Ga2O3, which is a measured one from the Crystallography Open Database"}, "values": {"band_gap_eV": 6.19, "band_gap_with_spin_orbit_eV": 6.19, "gap_type": "indirect", "valence_top_at": "zone-boundary point k = (1, 0, −0.5)", "conduction_bottom_at": "Γ", "least_direct_gap_eV": 6.46, "bowing_at_this_x_eV": 1.46, "end_members_gaps_in_this_structure_eV": {"Ga2O3": 4.18, "Al2O3": 6.57}, "mixing_energy_meV_per_atom": 2.7, "interaction_parameter_eV_per_shared_site": 0.072, "formation_energy_eV_per_atom": -3.16, "density_g_per_cm3": 3.88, "volume_Å3_per_atom": 9.48, "volume_above_vegards_law_percent": 0.0, "mean_nearest_neighbour_distances_Å": {"Ga–O": 1.94, "Al–O": 1.86}}, "ground_state": {"method": "r²SCAN", "program": "dft", "energy_above_hull_meV_per_atom": 21}, "notes_on_the_results": {"notes": ["Among measured and predicted phases the hull is of Al2O3 (R-3c) and Ga2O3 (C2/m), and lies 18 meV per atom below the end members in this structure, from which the mixing energy is taken.", "The structure is the supercell's average, in Ga2O3's symmetry, and the atoms lie up to 0.08 Å from its sites. A learned potential took the relaxation's first steps, and DFT finished it."]}, "run_times": {"this_property": ["r²SCAN single point, 6 runs (10 atoms): from 5 s (450 k-points) to 13 s (96 k-points, spin-polarised) on 4 vCPUs, summing to 59 s.", "r²SCAN relaxation, 2 runs (10 atoms, 96 k-points): 7 s (5 steps) and 18 s (6 steps) on 4 vCPUs.", "r²SCAN relaxation (120 atoms, 2×2×2 k-mesh, 5 steps): 7.3 min on 16 vCPUs (Intel Xeon).", "r²SCAN single point with band energies, 7 runs (10 atoms): from 3 s (12 k-points, bands at 4 k-points) to 12 s (96 k-points, bands at 179 k-points) on 4 vCPUs, summing to 42 s.", "r²SCAN single point with band energies (120 atoms, 1 k-point, bands at 4 k-points): 42 s on 16 vCPUs (AMD EPYC).", "The learned potential PET-MAD, relaxations of the shaken end members, with the choice of their supercell (120 atoms): 35 s on 4 vCPUs (Intel Xeon).", "HSE06 single point with band energies, 4 runs (10 atoms, bands at 4 k-points): from 12 s to 42 s (both of those: 12 k-points) on 16 vCPUs, summing to 92 s.", "icet and the learned potential PET-MAD, search for a special quasirandom structure, and its relaxation to start DFT from (120 atoms): 29 s on 4 vCPUs (Intel Xeon).", "r²SCAN+SOC single point with band energies, 2 runs (10 atoms, 12 k-points, bands at 4 k-points): 10 to 29 s each on 4 vCPUs.", "HSE06 single point with unfolded bands (120 atoms, 1 k-point, bands at 3 k-points): 5.1 min on 16 vCPUs (AMD EPYC).", "Together these used 4.2 vCPU-hours.", "Its runs, timed or not, include those on its pure end members."]}}